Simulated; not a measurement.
{"formula": "Ga2GeSe", "space_group": "I-42d", "property": "surface energy and band edges", "of": {"face": "(1 0 1)", "terminations": ["half a plane of Ga, with Ge at 0.53 Å beneath it as cut", "half a plane of Ga, with Se at 0.75 Å beneath it as cut"]}, "method": {"name": "r²SCAN on a slab, with HSE06 for the band edges that are marked so", "program": "dft", "known_error": "In our tests on ten faces, ionisation energies were on average 0.4 eV off in HSE06 and 0.8 in r²SCAN, and up to 1.1 and 1.7 too low (MgO), and seven faces' affinities 0.3 and 0.4 eV off on average, and up to 0.9 and 1.2; the surface energy is untested."}, "notes": ["The cut leaves half of one plane on each side, and a face that ends in a whole plane can have very different values.", "The cut breaks 5.4 Ga–Ge (2.42 Å) and 5.4 Ga–Se (2.56 Å) bonds per nm², for the two new faces together.", "The slab's two sides differ, so its energy and stress are their means, and any pair of numbers is in the order of the terminations.", "The slab is bare and stoichiometric. A learned potential (PET-OMat) chose its cut and starting positions, from which r²SCAN relaxed it, with its middle held. A reconstruction may have been missed."], "caution": "Some of these results are doubtful; see the notes after them.", "values": {"mean_surface_energy_J_per_m2": 0.75, "ionisation_energy_eV": [4.88, 5.06], "electron_affinity_eV": [4.04, 4.21], "ionisation_energy_hse06_eV": [5.01, 5.22], "electron_affinity_hse06_eV": [3.81, 4.01], "mean_tensile_surface_stress_averaged_over_directions_N_per_m": 1.0, "outer_atoms_move_out_from_slab_middle_A": [{"Ga": -0.68}, {"Ga": -0.64}]}, "structure": {"cell": {"a": 5.728, "c": 11.579}, "sites": [["Ga", "8d", 0.2283, 0.25, 0.125], ["Ge", "4a", 0, 0, 0], ["Se", "4b", 0, 0, 0.5]], "relaxed_in": "r²SCAN", "starting_structure": "a calculated one from the Alexandria database", "slab": {"atoms": 64, "thickness_A": 20.5, "surface_cell": {"a": 7.07, "b": 10.75, "gamma": 103.0}}}, "ground_state": {"method": "r²SCAN", "program": "dft", "energy_above_hull_meV_per_atom": 0, "magnetic_order": "none"}, "notes_on_the_results": {"notes": ["Relaxing moves Ga atoms by up to 1.3 Å, so the values are of a face that has rearranged, and may no longer end as it was cut.", "Another cut of this face gives 0.78 J/m².", "Another cut of this face, which the learned potential puts about as low or lower, wasn't calculated to the end or failed a check.", "The remaining notes are on the crystal's structure and ground state.", "At its size, the gap in r²SCAN is typically 20 to 40% too narrow, by our tests, and can be under half the real one."]}, "run_times": {"this_property": ["The learned potential PET-OMat, first guess at the structure, which DFT may not use (8 atoms): 14 s on 4 vCPUs (AMD EPYC).", "The learned potential PET-OMat, screening and relaxations of candidate slabs, 3 runs (at most 128 atoms): from 66 s (1 face) to 5.5 min (13 faces) on 16 vCPUs, summing to 8.0 min.", "r²SCAN relaxation in a fixed cell, 8 runs (cell with vacuum): from 25 s (24 atoms, 16 k-points, 4 steps) to 2.9 min (48 atoms, 12 k-points, 11 steps) on 16 vCPUs (AMD EPYC), summing to 12 min.", "r²SCAN single point, 9 runs: from 16 s (8 atoms, 144 k-points) to 2.6 min (8 atoms, 1,040 k-points) on 4 vCPUs (AMD EPYC), summing to 7.4 min.", "r²SCAN single point, 14 runs: from 16 s (24 atoms, 25 k-points, cell with vacuum) to 5.6 min (64 atoms, 48 k-points, cell with vacuum) on 16 vCPUs (AMD EPYC), summing to 18 min.", "r²SCAN single point with band energies, 4 runs (cell with vacuum): from 54 s (32 atoms, 25 k-points, bands at 28 k-points) to 2.4 min (64 atoms, 15 k-points, bands at 18 k-points) on 16 vCPUs (AMD EPYC), summing to 6.7 min.", "r²SCAN single point with band energies, 2 runs (8 atoms, bands at 1 k-point): 8 s (75 k-points) and 8 s (5×5×5 k-mesh) on 4 vCPUs (AMD EPYC).", "HSE06 single point with band energies (8 atoms, 75 k-points, bands at 1 k-point): 27 s on 16 vCPUs (AMD EPYC).", "HSE06 single point, 3 runs (cell with vacuum): from 5.8 min (24 atoms, 9 k-points) to 58 min (48 atoms, 6 k-points) on 16 vCPUs (AMD EPYC), summing to 71 min.", "HSE06 single point (48 atoms, 6 k-points, cell with vacuum): 34 min on 32 vCPUs (AMD EPYC).", "Together these used 50 vCPU-hours.", "These runs were for 5 cuts of its faces together."]}}